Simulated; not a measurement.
{"formula": "FeSn", "space_group": "C2/m", "property": "magnetic ground state among collinear orders", "method": {"name": "r²SCAN", "program": "dft", "known_error": "On metals of V to Ni other than oxides and halides in our tests, it told rightly whether a magnet has a net moment or is an antiferromagnet in 82 of 96, made strong magnets' net moments 14% too large on average, and gave moments to 13 of 22 that have no magnetic order. Its competing phases and elements may have used any of our builds. Put on one zero, their energies agreed within 0.13 meV per atom in nine of ten, but about one magnetic run in fifty ended in another state."}, "notes": ["The moments are spins alone, and a site's is that within a sphere whose radius is about 0.4 of its atom's shortest bond.", "A label such as Fe1 counts that element's sites, in the structure's order.", "The values with spin–orbit coupling rest on a further run, with no atom moved and the spins started along c. All the others leave it out.", "Moments that are too large can reverse the polarisation's sign, as they do in iron.", "r²SCAN puts the magnetic metals Cr, Fe and Co too low in energy beside many of their compounds, so one that has been made can seem unstable, most of all where that element is among its competing phases. r²SCAN puts grey tin, the reference for Sn, about 0.1 eV per atom too far below white tin, the metal (against the real difference in Mehl et al., arXiv:2010.07168). So a metal's formation energy can be about 0.1 eV too high for each Sn atom, as our fit to measured intermetallics also finds, with a wide scatter. That changes its energy above the hull only where elemental Sn is a competing phase.", "In our tests r²SCAN made most magnetic metals' net moments too large, a few by over half. A weak moment can be several times too large, and even a large one may not be real."], "caution": "Some of these results are doubtful; see the notes after them.", "values": {"magnetic_order": "ferromagnetic", "kind_of_order_is_decided_in_this_method": true, "net_moment_μB_per_formula_unit": 2.45, "magnetisation_T": 0.8, "site_moments_μB": {"Fe1": 2.6, "Fe2": 2.59, "Fe3": 2.73, "Sn1": -0.05, "Sn2": -0.07}, "spin_polarisation_at_fermi_level_percent": -30, "with_spin_orbit": {"sizes_of_spin_moments_μB": {"Fe": {"from": 2.58, "to": 2.72}}, "net_spin_moment_μB_per_formula_unit": 2.44}, "without_it_on_the_same_k_points": {"sizes_of_spin_moments_μB": {"Fe": {"from": 2.58, "to": 2.72}}, "net_spin_moment_μB_per_formula_unit": 2.44}, "list_of_orders": [{"order": "parallel spins", "energy_meV_per_magnetic_atom": 0}, {"order": "spins opposed in none of the Fe1–Fe2 pairs at 2.65 Å, half of the Fe3–Fe3 pairs at 2.69 Å and none of the Fe1–Fe3 pairs at 2.80 Å", "energy_meV_per_magnetic_atom": 43}, {"order": "spins opposed in half of the Fe1–Fe2 pairs at 2.65 Å, none of the Fe3–Fe3 pairs at 2.69 Å and none of the Fe1–Fe3 pairs at 2.80 Å", "energy_meV_per_magnetic_atom": 78}, {"order": "spins opposed in all of the Fe1–Fe2 pairs at 2.65 Å, none of the Fe3–Fe3 pairs at 2.69 Å and none of the Fe1–Fe3 pairs at 2.80 Å", "energy_meV_per_magnetic_atom": 138}]}, "structure": {"cell": {"a": 12.689, "b": 4.39, "c": 5.307, "beta": 104.91}, "sites": [["Fe", "2a", 0, 0, 0], ["Fe", "2c", 0, 0, 0.5], ["Fe", "4i", 0.2024, 0, 0.3752], ["Sn", "4i", 0.186, 0, 0.8535], ["Sn", "4i", 0.4294, 0, 0.7029]], "relaxed_in": "r²SCAN", "starting_structure": "a guess, made by putting other elements into another crystal's structure, and relaxing or resizing it with learned potentials"}, "ground_state": {"method": "r²SCAN", "program": "dft", "energy_above_hull_meV_per_atom": 139}, "notes_on_the_results": {"notes": ["By their coarse meshes of k-points, the list's energies can be several meV off.", "The polarisation is averaged over about 0.1 eV, and is negative since it favours the minority spin.", "Another structure of this formula, a measured one (COD 1523159) in space group P6/mmm, lies 71 meV per atom below the crystal.", "This is the lowest state found from 14 collinear starts. The list's distances and energies, per Fe, are from rougher runs with fewer k-points, on the structure relaxed from parallel spins. With the two compared states relaxed and with the full k-points, the best other state lies 21 meV per Fe higher. The list leaves out further states, from +95 up.", "The best other state, which lay at +43 meV per Fe in the rougher runs, has relaxed into a structure that differs from the ground state's by a strain of up to 1.2% and shifts of up to 0.14 Å. A start with parallel spins that is relaxed from there reaches no clearly lower form."]}}